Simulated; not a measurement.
{"material": "amorphous SiO₂/largely crystalline HfO₂ with an oxide layer of 75% Sn and 25% Nd", "family": "dipole layers between amorphous silica and largely crystalline hafnia", "design": {"dopant": "Sn", "codopant": "Nd", "share": 25}, "added_cations_1e14_per_cm2": {"Nd": 1.81, "Sn": 5.44}, "method": "Learned potentials made this structure. NEP89 quenched the two films, and PET-MAD relaxed them, and then, with every mass set to 25 u, melted the middle of the stack at 5000 K, held it at 3200 K for 4.5 ps, cooled it to 1400 K in 9 ps and then to 100 K, and relaxed it. r²SCAN in our DFT code at 500 eV (PAW, Γ point, dipole correction) then relaxed it for up to 12 steps, towards 0.12 eV/Å. Atoms tagged 0 stayed where the potentials put them, and those tagged 2 moved as one body. The undoped stacks' and crystalline oxides' values were calculated beforehand in our DFT code, with the same PAW files. A threshold shift is the vacuum step of a blank, which is the same stack with a layer of HfO₂, less this stack's. The learned potential is poor for open 4f shells, so it melted La in place of Nd, and only the DFT relaxation tells the two apart. There Nd is trivalent, with its 4f electrons held in the core, so their levels are left out of the gap.", "check_against_measurements": "This method missed its check: for six elements, differences between mean shifts were 0.32 V off, where 0.25 was allowed and predicting no change gives 0.44. That supports a large change's direction, and not its size. The other quantities are unchecked. No measured shift was compared for Nd. No measured shift was compared for Sn.", "limits": "There is no silicon channel, gate metal or fixed charge, and the layer was put at the interface by hand. The potentials have no explicit long-range electrostatics. PET-MAD's energies favour large dipoles more than r²SCAN's do, so it probably exaggerates differences between layers. The slab's free faces can set its gap. The melt's height is fixed by an assumed volume for each oxide, which the added thickness mostly repeats.", "note": "This is one small glass. Its step scatters from glass to glass by 0.6 to 1.2 V, depending on the layer, so only the mean of many is a prediction. A state's shares are as our DFT code divides it among the atoms, and another division would give other shares.", "caution": "Some of these results are doubtful; see the notes after them.", "zero_of_the_shifts": "The blank only adds HfO₂ to HfO₂, which should shift nothing, yet its vacuum step lies 0.26 ± 0.05 V from that of the stack with no layer, for an unknown cause. So the zero of these shifts is unsure by about that much, and those from the blank were mostly more negative than the measured ones. This layer's mean shift is negative from the blank and positive from the stack with no layer, so the calculation doesn't show which way it moves a threshold.", "threshold_shift_of_all_cells_V": {"mean": -0.174, "standard_error": 0.07, "cells": 122, "mean_from_the_stack_with_no_layer": 0.072}, "r2SCAN": {"vacuum_step_hafnia_less_silica_eV": -2.015, "slab_gap_eV": 3.052, "highest_filled_state_shares": {"Si": 0.01, "O": 0.93, "Hf": 0.04, "Sn": 0.0, "Nd": 0.02}, "lowest_empty_state_shares": {"Si": 0.04, "O": 0.55, "Hf": 0.02, "Sn": 0.37, "Nd": 0.01}, "threshold_shift_V": 0.536, "largest_force_left_eV_per_angstrom": 0.099, "dopants": {"Nd": {"effective_coordination_number": 5.42, "oxygen_bond_angstrom": 2.397, "share_of_its_oxygens_on_Si": 0.42, "share_of_its_oxygens_on_Hf": 0.5}, "Sn": {"effective_coordination_number": 4.98, "oxygen_bond_angstrom": 2.019, "share_of_its_oxygens_on_Si": 0.58, "share_of_its_oxygens_on_Hf": 0.38}}, "Si_O_Si_bridges": 40, "oxygens_on_one_Si": 16, "O_O_bonds": 0}, "structure_from_the_learned_potentials": {"cell_angstrom": [10.5, 10.5, 29.0], "elements": "Si O Si O O O O O O Si O O Si O O O Si O O O Si O O O Si O O O O O Si O Si Si Si Si Si Si O O O O O Si Si O O O Si O O Si O Si Si O O Si O Si O O O O Si O O O O O Si O O Hf O O O O O O O O Hf Hf O Hf O O Hf O O O O O O O O O Hf Hf Hf Hf Hf Hf Hf O Hf O O O O O Hf Hf Hf Hf O O O Hf O O O Hf O O O Hf O O O O O Hf Hf O O O O Hf O Hf O O Sn Nd O O O O O O Sn Nd O Sn O Sn Sn O O Sn O O O O O", "tags": "00101001100001000111111100000101000011100011011011010110011001000110111021122122111211212121211222121211122111121121221122221122221212211212122111111111111111111111111", "positions_angstrom": [[4.132, 8.754, 5.71], [2.688, 8.373, 5.008], [7.762, 10.139, 12.675], [7.721, 10.191, 6.072], [9.605, 6.845, 11.273], [3.812, 10.216, 6.318], [1.936, 1.716, 5.829], [4.779, 1.795, 9.904], [1.3, 7.982, 16.566], [5.612, 3.394, 6.422], [0.353, 2.418, 7.919], [10.269, 0.332, 6.425], [8.254, 7.881, 8.246], [9.51, 2.582, 10.116], [8.756, 3.938, 7.681], [3.432, 5.638, 8.129], [9.342, 2.672, 8.512], [2.529, 2.14, 10.987], [2.854, 10.286, 10.146], [7.086, 2.82, 10.245], [2.904, 8.824, 10.825], [5.199, 4.463, 10.383], [8.511, 2.822, 12.552], [1.254, 6.337, 9.605], [0.407, 1.832, 6.38], [3.043, 1.366, 8.098], [9.001, 9.326, 8.229], [4.945, 4.82, 5.999], [0.233, 7.231, 5.33], [7.912, 8.599, 12.19], [9.237, 6.753, 5.768], [3.444, 7.838, 9.655], [8.638, 3.799, 6.054], [2.546, 6.866, 8.754], [3.883, 5.871, 6.574], [1.753, 7.31, 5.856], [0.71, 6.789, 11.074], [5.703, 4.968, 14.553], [2.725, 3.442, 13.412], [9.83, 2.774, 5.553], [2.514, 5.866, 5.678], [5.71, 3.415, 8.026], [10.341, 3.772, 14.709], [2.396, 1.999, 12.63], [7.04, 8.724, 5.852], [0.263, 5.442, 16.797], [3.505, 1.025, 13.381], [8.46, 1.379, 8.034], [5.66, 3.122, 9.611], [7.957, 0.585, 11.352], [4.424, 7.41, 6.598], [8.047, 7.289, 11.255], [5.634, 8.903, 5.048], [5.519, 5.344, 11.704], [8.267, 2.173, 11.106], [9.16, 6.843, 7.391], [8.917, 5.226, 5.341], [3.243, 1.297, 9.74], [7.762, 7.524, 9.695], [3.354, 1.25, 6.53], [6.888, 8.104, 7.374], [8.812, 7.344, 18.17], [7.098, 3.296, 5.757], [4.581, 2.198, 6.018], [8.854, 0.055, 7.184], [8.06, 4.942, 16.812], [6.319, 10.298, 13.419], [1.863, 7.658, 7.475], [3.939, 8.832, 12.043], [6.877, 6.236, 11.634], [0.498, 6.72, 15.816], [8.114, 7.74, 5.106], [9.165, 1.536, 23.937], [6.802, 1.459, 18.799], [8.008, 4.993, 20.18], [6.356, 1.534, 23.987], [9.166, 5.038, 23.935], [8.116, 8.592, 20.309], [1.426, 3.285, 22.176], [3.921, 8.534, 23.938], [2.857, 1.526, 20.322], [2.868, 3.167, 18.387], [1.683, 8.669, 18.596], [10.46, 10.283, 23.564], [6.67, 6.237, 14.753], [4.194, 3.238, 19.898], [3.916, 1.541, 23.933], [2.811, 5.054, 20.23], [7.793, 1.535, 22.464], [5.379, 1.504, 20.236], [3.957, 6.784, 21.978], [1.907, 1.613, 16.475], [9.172, 8.536, 23.938], [6.312, 6.668, 17.914], [0.201, 8.676, 20.139], [3.913, 5.038, 23.939], [6.355, 5.034, 23.989], [3.951, 3.292, 21.978], [6.84, 4.767, 18.551], [5.21, 6.785, 23.564], [6.973, 8.602, 18.573], [2.545, 5.036, 22.462], [9.488, 3.204, 19.896], [9.733, 6.866, 19.885], [4.205, 6.837, 19.818], [6.676, 3.285, 22.175], [10.463, 6.785, 23.56], [0.137, 1.525, 19.99], [0.349, 10.224, 18.122], [8.072, 1.508, 20.382], [0.281, 3.216, 18.099], [9.202, 3.284, 21.981], [1.561, 4.879, 18.519], [1.646, 1.436, 18.41], [7.793, 5.035, 22.464], [4.276, 10.246, 19.892], [9.205, 10.284, 21.98], [1.106, 5.036, 23.986], [5.443, 8.397, 20.002], [9.54, 10.303, 19.887], [1.106, 1.534, 23.991], [6.362, 8.536, 23.99], [6.679, 10.284, 22.172], [5.206, 3.285, 23.562], [8.237, 10.41, 18.319], [5.727, 10.291, 18.371], [6.681, 6.786, 22.178], [5.213, 10.283, 23.562], [1.429, 10.286, 22.176], [3.956, 10.282, 21.981], [3.551, 7.654, 18.031], [9.206, 6.786, 21.978], [7.378, 8.751, 16.455], [2.548, 8.536, 22.464], [2.542, 1.536, 22.465], [1.134, 5.648, 12.118], [1.72, 6.438, 14.724], [1.432, 6.787, 22.17], [2.884, 8.527, 20.343], [10.456, 3.284, 23.564], [2.945, 5.323, 17.041], [7.798, 8.535, 22.465], [1.113, 8.534, 23.987], [5.631, 3.107, 18.325], [3.32, 7.082, 16.085], [9.383, 9.899, 16.161], [0.914, 1.483, 12.993], [1.442, 8.253, 11.328], [1.084, 6.785, 18.932], [0.021, 4.914, 20.003], [4.118, 6.128, 11.957], [9.118, 1.731, 15.844], [2.723, 5.431, 13.164], [3.41, 3.172, 15.928], [5.741, 4.408, 13.024], [9.555, 3.629, 16.515], [4.129, 5.656, 14.687], [7.82, 6.831, 16.239], [4.446, 9.799, 13.621], [8.929, 0.079, 13.755], [5.642, 3.771, 15.595], [9.745, 2.057, 13.871], [4.054, 8.702, 15.189], [8.202, 3.011, 18.308], [9.588, 7.323, 15.295], [5.277, 5.096, 19.865], [2.931, 10.328, 18.411]]}, "structure_after_r2SCAN": {"cell_angstrom": [10.5, 10.5, 29.0], "elements": "Si O Si O O O O O O Si O O Si O O O Si O O O Si O O O Si O O O O O Si O Si Si Si Si Si Si O O O O O Si Si O O O Si O O Si O Si Si O O Si O Si O O O O Si O O O O O Si O O Hf O O O O O O O O Hf Hf O Hf O O Hf O O O O O O O O O Hf Hf Hf Hf Hf Hf Hf O Hf O O O O O Hf Hf Hf Hf O O O Hf O O O Hf O O O Hf O O O O O Hf Hf O O O O Hf O Hf O O Sn Nd O O O O O O Sn Nd O Sn O Sn Sn O O Sn O O O O O", "tags": "00101001100001000111111100000101000011100011011011010110011001000110111021122122111211212121211222121211122111121121221122221122221212211212122111111111111111111111111", "positions_angstrom": [[4.132, 8.754, 5.71], [2.688, 8.373, 5.008], [7.943, 10.114, 12.668], [7.721, 10.191, 6.072], [9.712, 6.849, 11.323], [3.812, 10.216, 6.318], [1.936, 1.716, 5.829], [4.849, 1.722, 9.858], [1.635, 7.981, 16.462], [5.612, 3.394, 6.422], [0.353, 2.418, 7.919], [10.269, 0.332, 6.425], [8.254, 7.881, 8.246], [9.554, 2.611, 10.108], [8.756, 3.938, 7.681], [3.432, 5.638, 8.129], [9.342, 2.672, 8.512], [2.646, 2.192, 10.964], [2.887, 10.302, 10.179], [7.124, 2.721, 10.274], [2.979, 8.828, 10.821], [5.285, 4.412, 10.352], [8.609, 2.754, 12.562], [1.278, 6.342, 9.623], [0.407, 1.832, 6.38], [3.043, 1.366, 8.098], [9.001, 9.326, 8.229], [4.945, 4.82, 5.999], [0.233, 7.231, 5.33], [7.973, 8.554, 12.224], [9.237, 6.753, 5.768], [3.466, 7.845, 9.63], [8.638, 3.799, 6.054], [2.546, 6.866, 8.754], [3.883, 5.871, 6.574], [1.753, 7.31, 5.856], [0.808, 6.779, 11.114], [5.99, 4.94, 14.451], [2.909, 3.453, 13.403], [9.83, 2.774, 5.553], [2.514, 5.866, 5.678], [5.71, 3.415, 8.026], [10.511, 3.778, 14.555], [2.578, 2.018, 12.601], [7.04, 8.724, 5.852], [0.607, 5.435, 16.667], [3.733, 1.074, 13.3], [8.46, 1.379, 8.034], [5.721, 3.058, 9.594], [8.162, 0.52, 11.324], [4.424, 7.41, 6.598], [8.157, 7.268, 11.263], [5.634, 8.903, 5.048], [5.671, 5.295, 11.642], [8.353, 2.128, 11.105], [9.16, 6.843, 7.391], [8.917, 5.226, 5.341], [3.292, 1.292, 9.723], [7.846, 7.529, 9.716], [3.354, 1.25, 6.53], [6.888, 8.104, 7.374], [9.195, 7.352, 18.028], [7.098, 3.296, 5.757], [4.581, 2.198, 6.018], [8.854, 0.055, 7.184], [8.422, 4.943, 16.672], [6.509, 10.395, 13.397], [1.863, 7.658, 7.475], [4.07, 8.834, 11.998], [7.038, 6.155, 11.596], [0.821, 6.732, 15.714], [8.114, 7.74, 5.106], [9.584, 1.527, 23.788], [7.187, 1.446, 18.654], [8.4, 4.983, 20.036], [6.775, 1.524, 23.839], [9.585, 5.029, 23.786], [8.518, 8.587, 20.163], [1.845, 3.276, 22.027], [4.34, 8.525, 23.79], [3.27, 1.524, 20.165], [3.266, 3.167, 18.225], [2.057, 8.663, 18.461], [10.879, 10.274, 23.415], [6.998, 6.183, 14.607], [4.588, 3.227, 19.746], [4.335, 1.532, 23.784], [3.205, 5.036, 20.083], [8.213, 1.526, 22.316], [5.785, 1.487, 20.098], [4.376, 6.775, 21.83], [2.327, 1.596, 16.323], [9.591, 8.528, 23.789], [6.687, 6.657, 17.747], [0.6, 8.68, 19.998], [4.332, 5.029, 23.79], [6.774, 5.025, 23.84], [4.37, 3.283, 21.83], [7.223, 4.763, 18.415], [5.629, 6.776, 23.415], [7.361, 8.584, 18.43], [2.964, 5.027, 22.314], [9.886, 3.187, 19.754], [10.125, 6.864, 19.738], [4.591, 6.828, 19.678], [7.095, 3.276, 22.026], [10.882, 6.776, 23.411], [0.538, 1.517, 19.837], [0.723, 10.217, 17.957], [8.474, 1.495, 20.225], [0.671, 3.202, 17.948], [9.621, 3.275, 21.832], [1.932, 4.866, 18.386], [2.047, 1.421, 18.228], [8.212, 5.026, 22.315], [4.673, 10.229, 19.745], [9.624, 10.274, 21.831], [1.526, 5.027, 23.837], [5.841, 8.374, 19.85], [9.936, 10.298, 19.73], [1.525, 1.525, 23.843], [6.782, 8.528, 23.841], [7.099, 10.275, 22.023], [5.625, 3.276, 23.413], [8.622, 10.387, 18.16], [6.113, 10.281, 18.231], [7.1, 6.777, 22.029], [5.632, 10.274, 23.414], [1.848, 10.276, 22.027], [4.375, 10.273, 21.832], [3.932, 7.635, 17.889], [9.625, 6.778, 21.829], [7.725, 8.737, 16.308], [2.968, 8.527, 22.316], [2.961, 1.527, 22.316], [1.283, 5.621, 12.117], [2.037, 6.48, 14.614], [1.851, 6.778, 22.021], [3.286, 8.517, 20.2], [10.875, 3.275, 23.416], [3.271, 5.325, 16.895], [8.217, 8.526, 22.317], [1.532, 8.525, 23.838], [6.029, 3.098, 18.208], [3.658, 7.088, 15.957], [9.72, 9.856, 16.064], [1.124, 1.443, 12.984], [1.55, 8.234, 11.382], [1.474, 6.772, 18.809], [0.406, 4.898, 19.864], [4.302, 6.133, 11.904], [9.493, 1.673, 15.79], [2.924, 5.423, 13.086], [3.741, 3.256, 15.799], [5.912, 4.338, 12.942], [9.896, 3.605, 16.408], [4.427, 5.637, 14.596], [8.145, 6.817, 16.075], [4.653, 9.848, 13.518], [9.142, 0.017, 13.728], [5.964, 3.753, 15.508], [9.938, 2.017, 13.799], [4.309, 8.728, 15.073], [8.593, 3.017, 18.162], [9.923, 7.352, 15.187], [5.668, 5.1, 19.716], [3.318, 10.304, 18.281]]}, "notes_on_the_results": {"known_limit": "Where our DFT code holds a lanthanide's 4f shell in the core, it uses pslibrary's PAW files with an added f projector. That projector was set by agreement with VASP, so a repeat in VASP isn't wholly independent. "}, "run_times": ["melt and quench of 2 cells with the learned potential PET-MAD, 64 runs (167 atoms): 2,183 to 5,127 s each on 4 vCPUs (AMD EPYC, Intel Xeon).", "r²SCAN relaxation in our DFT code, 128 runs (167 atoms): 126 to 1,354 s each on 16 vCPUs (AMD EPYC, Intel Xeon).", "HSE06 single point in our DFT code, 3 runs (167 atoms): 932 to 1,155 s each on 16 vCPUs (Intel Xeon)."]}